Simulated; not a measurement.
{"reaction": "[Si(OH)₄] + C₆H₆O₂ ⇌ [Si(C₆H₅O₂)(OH)₃] + H₂O", "what": "Exchange of hydroxide, oxide or water for C₆H₆O₂, to give Si(IV) with 1 × catecholate, at a net charge of 0", "ligand": {"name": "catecholate", "as_a_neutral_molecule": "C₆H₆O₂", "SMILES_without_its_movable_protons,_and_with_its_donors_numbered": "[O-:1]c1ccccc1[O-:2]"}, "about": "An equilibrium in water at 25 °C and infinite dilution, of the sort that decides what wet etches, cleans and polishes dissolve and keep in solution. A complex here has one central atom, and is given in its lowest form found, with whatever number of bound waters that has. Ions and ligands are crossed to fill series, so many of these species would really precipitate, polymerise or react further, or form too slowly to be seen, and none of that is considered.", "series": ["Exchange of hydroxide, oxide or water for C₆H₆O₂, to give M(IV) with 1 × catecholate, at a net charge of 0", "Exchange of hydroxide, oxide or water for L, with a charge of 0, to give Si(IV) with 1 × L, at a net charge of 0", "Exchange of hydroxide, oxide or water for C₆H₆O₂, to give Si(IV) with n × catecholate, at a net charge of 0", "Exchange of hydroxide, oxide or water for C₆H₆O₂, to give Si(IV) with 1 × catecholate, at a net charge of q"], "method": {"solvent": "There are two models of the water, both inside a continuum. The fuller one gives each solute 12 explicit outer waters, beyond any that are bound to its centre. The other has no outer waters. The continuum has no hydrogen bonds, and hydrates small or highly charged ions too weakly, so without outer waters a reaction that neutralises charge is often too favourable by many powers of ten.", "structures": "The learned potential OrbMol-v2, with a cheap continuum and corrections from DFT, searched the number of bound waters, the donors, the protons' places, the shape and the conformation. The lowest forms were then relaxed in B3LYP-D4 by PySCF, in C-PCM water with SMD's radii, with def2-SVP on H to F, def2-TZVP on heavier atoms (less the main groups' f functions), and diffuse functions on N, chalcogens and halogens. They were ranked by their free energy in ωB97M-V, the main method, less 8 kJ/mol for each bound water, which is our estimate of its gain from outer waters. The lowest was given outer waters, as were any close second and any likely form with one or two more bound waters, which may last only among outer ones. The lowest of those was then taken, by that method and the potential's vibrations, or by DFT's own where those were in doubt. It's used in every method. The model with no outer waters uses the form from which that cluster was begun, which needn't be its own lowest. Except under its clusters, a species is described below as it is with no outer waters.", "outer_waters": "The learned potential searched about 250 arrangements of the outer waters on that form, and B3LYP-D4 relaxed the whole of the likeliest cluster in which the solute keeps its protons and ligands. Its vibrations are from one-sided differences of DFT's forces, less the potential's estimate of their anharmonic error. A solute X has the chemical potential of X(H₂O)₁₂, less that of (H₂O)₁₂ at a twelfth of the liquid's concentration. One minimum so stands for the liquid's many arrangements. Bound waters may come off as it relaxes, which leaves more than 12 outer ones, and those further ones are subtracted at water's own chemical potential. The solute's conformation isn't searched again among the waters, so it may keep an inner hydrogen bond that they would really open. A free ligand, or an ion with only water's ligands, usually has the mean of two or three independent searches. Any CCSD(T) value with outer waters is ωB97M-V's, plus what CCSD(T) changes in the reaction without them, in which each proton is for this counted as H₃O⁺ less H₂O. There is none if a species has another form among the waters.", "free_energies": "All methods share the terms for nuclear motion: a rigid rotor with B3LYP-D4's unscaled harmonic vibrations, from differences of its forces, with Grimme's free-rotor entropy for modes under about 100 cm⁻¹. Small imaginary wavenumbers, which waters' nearly free turns often give, count as real. The terms include the spin's multiplicity and the symmetry number, which for a complex and its clusters is that of its donors on the nearest ideal polyhedron, halved if it's chiral and its ligand isn't. A linear complex has the whole molecule's, if that is larger. Other forms, conformers and orbital degeneracy aren't counted. Solutes are at 1 mol/L, and water is the pure liquid.", "energies": "Final energies are single points by PySCF, in the def2-TZVPD basis with density fitting, in SMD's continuum of water at 25 °C, with SMD18's radii for Br and I and at least 2 Å for each metal. Elements past Kr have def2's scalar-relativistic core potentials, and there is no other relativity, no spin–orbit coupling and no counterpoise correction. The second continuum is C-PCM, with 1.2 times the van der Waals radii (1.32 Å for H, and at least 2.4 Å for metals) and no surface tensions. The values in a vacuum are on the same structures. There most ions with two or more negative charges don't bind their last electrons, which only the basis holds in. CCSD(T) is a composite estimate of its basis limit in a vacuum, with ωB97M-V's solvation energy added: Hartree–Fock in quadruple zeta, MP2's correlation extrapolated from triple and quadruple zeta (both by PySCF), and Psi4's DLPNO-CCSD(T) less its local MP2 in triple zeta, with its normal cut-offs, but for a tight one on pairs and looser ones on triples. The bases are jun-cc-pV(n+d)Z for H, B to F and Al to Cl, cc-pwCVnZ for the d block, and aug-cc-pwCVnZ less its highest diffuse shell for the heavier p block, with core potentials from Cu on. The d block's outer cores and the heavier p block's d shells are correlated, and other cores are frozen. On 14 small reactions of ours, the local approximation was 0.014 eV (0.6% of their mean size) from canonical CCSD(T) on average, and at most 0.04 eV (3%), and bound every complex a little too weakly.", "water": "With outer waters, a water molecule's chemical potential is the step from (H₂O)₁₂ to (H₂O)₁₃, by the means of about 16 searches of each. Without them, it's that of one molecule in the continuum, at 55.34 mol/L.", "properties": "Charges, spins and Wiberg's bond orders are of ωB97M-V's orbitals in SMD, in intrinsic atomic orbitals that are built on the free atoms' Hartree–Fock orbitals. The frontier levels are that calculation's too, where the lowest empty one is often a diffuse state, and the dipole is about the centre of mass.", "tests": "Of 464 species that were searched again with twice the starts, 13 came out over 14 kJ/mol lower with outer waters, which is 2.5 powers of ten in a constant, and 13 as much higher. The largest fall was 25 kJ/mol. Of 925 searches of outer waters on ions that had several, 1 ended over 25 kJ/mol above their middle one, or the lower of two. Such a stray is left out, but wouldn't be noticed in a complex with a ligand, which nearly always has only one. In 189 reactions with no outer waters, ωB97M-V/def2-QZVPPD was 2.9 kJ/mol from the main method on average (4.2% of their free energies' mean size). In 189 reactions with no outer waters, ωB97M-V by Psi4 was 0.9 kJ/mol from the main method on average (1.3% of their free energies' mean size).", "runs": "The runs below include those on rival forms, whose warnings needn't apply to the forms that are used."}, "results": [{"model": "with 12 outer waters", "equation": "[Si(OH)₄] + C₆H₆O₂ ⇌ [Si(C₆H₅O₂)(OH)₃] + H₂O", "known_error": "We found too few measured constants of this sort to check it. As a rough guide, this is the check of our binding constants. Against 553 binding constants that were measured, or follow from measured constants, ωB97M-V's values with 12 outer waters were 2.5 powers of ten off on average (50% of their mean size), with a mean error of +1.8.", "scatter": "Independent searches of one solute's outer waters scatter by about 6 kJ/mol, which here is a standard deviation of about 1.3 in the value.", "log₁₀ K of exchange": {"ωB97M-V": -3.4, "PBE0-D3(BJ)": -3.7, "r²SCAN-D4": -4.3, "CCSD(T)": -3.4}, "agreement": "The 4 methods agree in sign, and span 0.9, or 26% of ωB97M-V's value. They share the structures and the model of the water, whose errors aren't in that spread."}, {"model": "with no outer waters", "equation": "[Si(OH)₄] + C₆H₆O₂ ⇌ [Si(C₆H₅O₂)(OH)₃] + H₂O", "known_error": "We found too few measured constants of this sort to check it. As a rough guide, this is the check of our binding constants. Against 553 binding constants that were measured, or follow from measured constants, ωB97M-V's values with no outer waters were 9.3 powers of ten off on average (185% of their mean size), with a mean error of +9.3.", "log₁₀ K of exchange": {"ωB97M-V": -3.0, "PBE0-D3(BJ)": -3.5, "r²SCAN-D4": -3.5, "LC-ωPBE-D3(BJ)": -3.1, "CCSD(T)": -3.0}, "agreement": "The 5 methods agree in sign, and span 0.5, or 17% of ωB97M-V's value. They share the structures and the model of the water, whose errors aren't in that spread.", "in_another_continuum": {"ωB97M-V in C-PCM": -3.1}}], "free_energy's_parts_kJ_per_mol": {"ωB97M-V energy in a vacuum": 7.4, "ωB97M-V SMD solvation": -4.8, "B3LYP-D4 nuclear motion, with spin and symmetry": 14.7, "total with no outer waters": 17.3, "ωB97M-V change to the model with outer waters": 2.0, "total with 12 outer waters": 19.4}, "species": [{"species": "[Si(OH)₄]", "spin": "singlet", "coordination_number": 4, "shape": "tetrahedral", "bonds_to_the_centre": [{"donor": "OH", "B3LYP-D4_lengths_Å": [1.635, 1.635, 1.635, 1.635], "ωB97M-V_bond_orders": [0.75, 0.75, 0.75, 0.75]}], "ωB97M-V_charges_e": {"Si": 1.97, "OH, on average": -0.49}, "most_positive_proton": {"on": "O", "ωB97M-V_charge_e": 0.426, "B3LYP-D4_bond_length_Å": 0.969}, "ωB97M-V_levels_eV": {"highest filled": -11.396, "lowest empty": 0.559}, "ωB97M-V_dipole_D": 0.03, "ωB97M-V_SMD_solvation_energy_kJ_per_mol": -68.9, "CCSD_T1_diagnostic": 0.011, "B3LYP-D4_zero_point_energy_kJ_per_mol": 148.4, "B3LYP-D4_symmetric_stretch_of_the_bonds_to_the_centre_cm⁻¹": 768, "symmetry_number": 12, "searched": {"relaxations by the learned potential": 264, "constitutions ranked by DFT": 4, "forms that DFT began to relax": 3}, "its_clusters_with_outer_waters": [{"hydrogen_bonds_given_to_the_outer_waters": 4, "hydrogen_bonds_taken_from_them": 5, "ωB97M-V_charge_on_them_e": 0.13, "B3LYP-D4_bonds_to_the_centre_Å": {"OH": [1.63, 1.635, 1.639, 1.642]}, "ωB97M-V_chemical_potential_less_that_with_no_outer_waters_kJ_per_mol": 4.4}, {"hydrogen_bonds_given_to_the_outer_waters": 4, "hydrogen_bonds_taken_from_them": 4, "ωB97M-V_charge_on_them_e": 0.17, "B3LYP-D4_bonds_to_the_centre_Å": {"OH": [1.634, 1.635, 1.635, 1.64]}, "ωB97M-V_chemical_potential_less_that_with_no_outer_waters_kJ_per_mol": -0.4}, {"hydrogen_bonds_given_to_the_outer_waters": 4, "hydrogen_bonds_taken_from_them": 4, "ωB97M-V_charge_on_them_e": 0.17, "B3LYP-D4_bonds_to_the_centre_Å": {"OH": [1.622, 1.634, 1.637, 1.65]}, "ωB97M-V_chemical_potential_less_that_with_no_outer_waters_kJ_per_mol": -0.3}]}, {"species": "C₆H₆O₂", "spin": "singlet", "the_ligands'_movable_protons_are_on": {"phenolic O": 2}, "most_positive_proton": {"on": "O", "ωB97M-V_charge_e": 0.426, "B3LYP-D4_bond_length_Å": 0.97}, "ωB97M-V_most_negative_donor's_charge_e": -0.57, "ωB97M-V_levels_eV": {"highest filled": -8.312, "lowest empty": 1.026}, "ωB97M-V_dipole_D": 3.54, "ωB97M-V_SMD_solvation_energy_kJ_per_mol": -33.1, "CCSD_T1_diagnostic": 0.0114, "B3LYP-D4_zero_point_energy_kJ_per_mol": 284.4, "symmetry_number": 1, "searched": {"relaxations by the learned potential": 132, "constitutions ranked by DFT": 1, "forms that DFT began to relax": 2}, "its_clusters_with_outer_waters": [{"hydrogen_bonds_given_to_the_outer_waters": 2, "hydrogen_bonds_taken_from_them": 3, "ωB97M-V_charge_on_them_e": 0.05, "ωB97M-V_chemical_potential_less_that_with_no_outer_waters_kJ_per_mol": 5.6}, {"hydrogen_bonds_given_to_the_outer_waters": 2, "hydrogen_bonds_taken_from_them": 3, "ωB97M-V_charge_on_them_e": 0.03, "ωB97M-V_chemical_potential_less_that_with_no_outer_waters_kJ_per_mol": 10.7}, {"hydrogen_bonds_given_to_the_outer_waters": 2, "hydrogen_bonds_taken_from_them": 3, "ωB97M-V_charge_on_them_e": 0.04, "ωB97M-V_chemical_potential_less_that_with_no_outer_waters_kJ_per_mol": 4.7}]}, {"species": "[Si(C₆H₅O₂)(OH)₃]", "spin": "singlet", "coordination_number": 4, "shape": "tetrahedral", "bonds_to_the_centre": [{"donor": "phenolic O of C₆H₅O₂", "B3LYP-D4_lengths_Å": [1.644], "ωB97M-V_bond_orders": [0.68]}, {"donor": "OH", "B3LYP-D4_lengths_Å": [1.628, 1.635, 1.636], "ωB97M-V_bond_orders": [0.76, 0.75, 0.75]}], "ωB97M-V_charges_e": {"Si": 1.95, "C₆H₅O₂": -0.47, "OH, on average": -0.49}, "the_ligands'_movable_protons_are_on": {"phenolic O": 1}, "most_positive_proton": {"on": "O", "ωB97M-V_charge_e": 0.43, "B3LYP-D4_bond_length_Å": 0.97}, "ωB97M-V_levels_eV": {"highest filled": -8.498, "lowest empty": 0.667}, "ωB97M-V_dipole_D": 6.93, "ωB97M-V_SMD_solvation_energy_kJ_per_mol": -75.9, "CCSD_T1_diagnostic": 0.0114, "B3LYP-D4_zero_point_energy_kJ_per_mol": 372.4, "symmetry_number": 3, "searched": {"relaxations by the learned potential": 528, "constitutions ranked by DFT": 28, "forms that DFT began to relax": 10}, "B3LYP-D4_harmonic_wavenumbers_cm⁻¹": "22 69 116 152 188 199 253 263 282 293 309 341 351 376 421 436 474 562 569 578 698 746 768 789 804 820 831 866 880 916 958 964 977 1007 1053 1104 1149 1160 1256 1303 1311 1377 1488 1540 1653 1657 3182 3190 3199 3208 3770 3780 3790 3816", "B3LYP-D4_atoms_Å": "Si 0.000 0.000 0.000; O 1.289 0.197 1.001; C 2.487 0.845 0.891; C 3.185 1.185 2.051; C 4.422 1.831 1.966; C 4.964 2.140 0.715; C 4.270 1.801 -0.451; C 3.036 1.154 -0.368; O 2.305 0.790 -1.464; H 2.742 0.934 3.017; H 4.959 2.092 2.881; H 5.930 2.646 0.640; H 4.678 2.033 -1.439; O 0.209 -1.225 -1.063; O -0.437 1.410 -0.706; O -1.178 -0.448 1.031; H 0.898 -1.096 -1.735; H 2.735 1.076 -2.286; H 0.185 1.773 -1.356; H -2.015 -0.780 0.675", "its_clusters_with_outer_waters": [{"hydrogen_bonds_given_to_the_outer_waters": 3, "hydrogen_bonds_taken_from_them": 4, "ωB97M-V_charge_on_them_e": 0.12, "B3LYP-D4_bonds_to_the_centre_Å": {"phenolic O of C₆H₅O₂": [1.647], "OH": [1.62, 1.631, 1.643]}, "ωB97M-V_chemical_potential_less_that_with_no_outer_waters_kJ_per_mol": 1.2}], "the_first_cluster's_B3LYP-D4_atoms_Å": "Si 0.000 0.000 0.000; O 0.822 1.048 0.969; C 2.183 1.182 1.091; C 2.766 1.230 2.356; C 4.153 1.363 2.484; C 4.953 1.440 1.339; C 4.370 1.397 0.066; C 2.981 1.274 -0.067; O 2.343 1.253 -1.263; H 2.121 1.153 3.233; H 4.605 1.401 3.477; H 6.037 1.541 1.430; H 4.983 1.470 -0.835; O 0.871 -1.365 -0.196; O -0.435 0.658 -1.442; O -1.371 -0.312 0.805; H 1.408 -1.532 -1.040; H 2.928 0.932 -2.007; H 0.307 1.028 -1.950; H -1.937 -1.085 0.493; O -1.483 -0.976 3.513; H -0.572 -1.245 3.781; H -1.383 -0.648 2.593; O 4.089 -3.517 -1.196; H 4.413 -2.931 -0.474; H 4.860 -3.669 -1.764; O -3.364 -2.834 2.765; H -2.655 -2.241 3.124; H -3.125 -3.724 3.065; O -0.423 -3.847 -0.352; H 0.098 -3.035 -0.168; H -0.093 -4.518 0.265; O 2.159 -2.007 -2.358; H 2.836 -2.642 -2.009; H 1.427 -2.539 -2.761; O -0.117 -3.349 -3.112; H -0.793 -2.632 -3.073; H -0.197 -3.762 -2.227; O -2.058 -1.352 -2.717; H -2.518 -1.679 -1.923; H -1.544 -0.582 -2.397; O 2.269 -2.508 1.928; H 1.755 -2.111 1.191; H 3.199 -2.285 1.708; O -2.767 -2.437 0.096; H -3.088 -2.652 1.006; H -2.025 -3.068 -0.055; O 3.547 0.124 -3.313; H 3.078 -0.722 -3.098; H 4.492 -0.078 -3.232; O 1.121 -1.625 4.223; H 1.587 -1.945 3.407; H 1.163 -2.367 4.843; O 4.800 -1.867 0.922; H 5.608 -2.068 1.419; H 4.828 -0.906 0.770"}], "run_times": ["a search by a learned potential (OrbMol-v2, with a cheap continuum), with single points by B3LYP-D4 in C-PCM water in PySCF, 4 runs (3 to 26 atoms): 18 to 384 s each on 8 vCPUs (AMD EPYC, Intel Xeon).", "relaxation of the likeliest forms by B3LYP-D4 in C-PCM water, in PySCF, 3 runs (3 to 14 atoms): 17 to 66 s each on 4 vCPUs (AMD EPYC).", "a search by a learned potential (OrbMol-v2, with a cheap continuum), with single points and forces by B3LYP-D4 in C-PCM water in PySCF, 3 runs (15 to 26 atoms): 92 to 524 s each on 8 vCPUs (AMD EPYC, Intel Xeon).", "vibrations by B3LYP-D4 in C-PCM water, in PySCF, 3 runs (3 to 14 atoms): 5 to 352 s each on 4 vCPUs (AMD EPYC).", "def2-TZVPD single points in PySCF, in four functionals in SMD water, and in ωB97M-V also in C-PCM and a vacuum, 12 runs (3 to 20 atoms): 11 to 659 s each on 4 vCPUs (AMD EPYC, Intel Xeon).", "a search for forms with more bound waters by a learned potential (OrbMol-v2, with a cheap continuum), with single points by B3LYP-D4 in C-PCM water in PySCF, 2 runs (15 to 26 atoms): 43 to 131 s each on 8 vCPUs (AMD EPYC).", "a search of outer waters by a learned potential (OrbMol-v2, with a cheap continuum), 7 runs (45 to 56 atoms): 643 to 1,308 s each on 32 vCPUs (AMD EPYC).", "relaxation with outer waters by B3LYP-D4 in C-PCM water, in PySCF, 7 runs (45 to 56 atoms): 370 to 749 s each on 16 vCPUs (AMD EPYC, Intel Xeon).", "vibrations with outer waters by B3LYP-D4 in C-PCM water, in PySCF, 11 runs (45 to 56 atoms): 1,084 to 2,652 s each on 32 vCPUs (AMD EPYC, Intel Xeon).", "def2-TZVPD single points in PySCF, in three functionals in SMD water, 6 runs (45 to 50 atoms): 548 to 996 s each on 16 vCPUs (AMD EPYC, Intel Xeon).", "relaxation of the likeliest forms by B3LYP-D4 in C-PCM water, in PySCF, 3 runs (20 to 23 atoms): 124 to 307 s each on 8 vCPUs (AMD EPYC, Intel Xeon).", "vibrations by B3LYP-D4 in C-PCM water, in PySCF (20 atoms): 350 s on 16 vCPUs (AMD EPYC).", "def2-TZVPD single points in PySCF, in three functionals in SMD water (56 atoms): 846 s on 32 vCPUs (AMD EPYC)."]}